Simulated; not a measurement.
{"material": "Au₂Ga on AlGaSb₂(001)", "family": "metallic compounds on III–V and II–VI semiconductors", "design": {"semiconductor": "AlGaSb2", "face": "(001)", "contact": "Au2Ga"}, "name": "Au₂Ga on AlGaSb₂(001)", "semiconductor": "AlGaSb2", "semiconductor_face": "(001)", "contact": "Au2Ga", "contact_structure": "relaxed from COD 1510410", "contact_space_group": "Cmc2_1", "spin": "none, so any magnetic order is left out", "terminating_element": null, "segregated_element": null, "method": "Periodic cells of alternating semiconductor and contact, each with two interfaces and its own orientation of the contact, which takes the strain. The learned potential PET-MAD chose each cell's endings and arrangement. Our DFT code then relaxed all but the semiconductor's middle in r²SCAN (PAW, 480 eV). A barrier joins r²SCAN's Fermi level to the bulk's HSE06 band edges through the electrostatic potential in that middle, with spin–orbit coupling in the valence edge. It and the interface energy are means of the cell's two interfaces. The interface energy is against the bulk semiconductor and the strained contact, whose strain energy is the learned potential's, at the chemical potentials given, which are in the middle of any range that is left free, and against the pure element for any added atoms. That with no reservoir has each cell at the potentials that favour it least, of those that the two crystals allow with the difference between the two mixed elements held as given. A relaxation has settled once its forces are under 0.12 eV/Å and the next step promises under 0.03 eV, or once they are under 0.35 eV/Å and two steps have gained under 0.03 eV.", "check_against_measurements": {"summary": "This method failed its comparison with measurements on such contacts. Against 47 published barriers of cleanly laid contacts on III–V crystals, nearly all pure metals and two on an antimony-covered face, it was 0.30 eV off (root mean square), and 0.19 eV too low on average. The difference between two contacts on one crystal was 0.22 eV off, which is worse than the 0.17 eV of predicting none, though the difference between two semiconductors under one metal did beat that. These compounds, the ordered alloys and interface energies are unchecked. So these values are this method's, and aren't known to be a real contact's.", "properties": {}}, "notes": ["every interface is clean and at 0 K; the search lets the outer 3 to 4 Å of each crystal mix, which for a reactive metal can take up most or all of the contact, as that may be only 11 Å thick", "the search is short and can miss the lowest arrangement, and the barriers have no image lowering or band bending", "the k-mesh is shifted to leave out the zone's centre, so states at a band's very edge aren't sampled; a negative barrier means that the Fermi level lies in the band, and its size is rough", "VASP supplied the band edges' small steps from the k-mesh to the true extrema, and the spin–orbit shift", "the two mixed elements' chemical potentials differ as the energies of formation of AlSb and GaSb do, or as nearly as the contact allows", "AlGaSb₂ is an ordered crystal, which stands for the alloy with equal parts", "a parent compound's calculated gap is 0.2 to 0.4 eV too narrow, so this crystal's is probably narrower than the real alloy's"], "caution": "Some of these results are doubtful; see the notes after them.", "electron_barrier_eV": 0.6, "hole_barrier_eV": 0.25, "hse06_band_gap_eV": 0.85, "interface_energy_J_per_m2": 0.31, "interface_energy_with_no_reservoir_J_per_m2": 0.38, "values_are": "means over the cells", "cells_without_a_result": 0, "barrier_standard_error_eV": 0.08, "barrier_standard_error_is": "from the 0.14 eV by which such a contact's cells usually scatter", "chemical_potentials_against_the_elements_eV": {"Al": -0.28, "Ga": -0.21, "Sb": -0.26, "Au": -0.1}, "cells": [{"contact_face": "(010)", "contact_strains_percent": [2.4, 0.3], "area_angstrom2": 95.0, "formula": "Al25Au74Ga56Sb40", "electron_barrier_eV": 0.65, "hole_barrier_eV": 0.2, "interface_energy_J_per_m2": 0.29, "rough_electron_barriers_at_the_semiconductors_upper_and_lower_faces_from_the_field_in_its_middle_eV": [0.58, 0.72], "k_mesh": [4, 4, 1], "largest_force_eV_per_angstrom": 0.05, "relaxation_settled": true, "thickest_mixed_layer_angstrom": 2.3, "contact_atoms": 110, "contact_atoms_over_3.6_angstrom_from_the_semiconductors": 77, "structure_from_the_learned_potential": {"lattice_angstrom": [[4.358, 8.716, 0.0], [-8.716, 4.358, 0.0], [-0.026, -1.047, 46.842]], "species": ["Ga", "Ga", "Ga", "Ga", "Au", "Au", "Au", "Au", "Au", "Au", "Au", "Au", "Al", "Ga", "Ga", "Au", "Ga", "Au", "Al", "Au", "Au", "Au", "Ga", "Au", "Au", "Au", "Au", "Al", "Al", "Al", "Sb", "Sb", "Sb", "Sb", "Sb", "Ga", "Ga", "Ga", "Ga", "Ga", "Sb", "Sb", "Sb", "Sb", "Sb", "Al", "Al", "Al", "Al", "Al", "Sb", "Sb", "Sb", "Sb", "Sb", "Ga", "Ga", "Ga", "Ga", "Ga", "Sb", "Sb", "Sb", "Sb", "Sb", "Al", "Al", "Al", "Al", "Al", "Sb", "Sb", "Sb", "Sb", "Sb", "Ga", "Ga", "Ga", "Ga", "Ga", "Sb", "Sb", "Sb", "Sb", "Sb", "Al", "Al", "Al", "Al", "Al", "Sb", "Sb", "Sb", "Sb", "Sb", "Ga", "Ga", "Ga", "Ga", "Ga", "Sb", "Sb", "Sb", "Sb", "Sb", "Al", "Al", "Al", "Al", "Al", "Au", "Au", "Au", "Au", "Au", "Au", "Ga", "Au", "Au", "Ga", "Au", "Au", "Ga", "Ga", "Au", "Au", "Au", "Ga", "Ga", "Ga", "Ga", "Au", "Au", "Au", "Au", "Au", "Au", "Au", "Au", "Au", "Au", "Au", "Au", "Ga", "Ga", "Ga", "Ga", "Ga", "Ga", "Ga", "Ga", "Au", "Au", "Au", "Au", "Au", "Au", "Au", "Au", "Au", "Au", "Au", "Au", "Ga", "Ga", "Ga", "Ga", "Au", "Au", "Au", "Au", "Au", "Au", "Au", "Au", "Ga", "Ga", "Ga", "Ga", "Au", "Au", "Au", "Au", "Au", "Au", "Au", "Au", "Au", "Au", "Au", "Au", "Ga", "Ga", "Ga", "Ga"], "cartesian_positions_angstrom": [[-3.482, 7.1, -15.274], [-1.46, 0.493, -15.508], [-6.651, 5.365, -15.332], [-0.07, 8.227, -15.581], [-6.003, 7.827, -15.03], [-0.177, 2.77, -15.003], [0.67, 5.685, -15.261], [-2.336, 9.497, -15.049], [-4.958, 3.479, -14.626], [-4.968, 11.145, -15.058], [-2.391, 4.775, -15.048], [-2.706, 1.976, -13.693], [-0.868, 5.776, -13.206], [0.522, 1.829, -12.785], [-4.986, 7.568, -12.67], [-2.366, 7.938, -12.647], [-3.965, 10.136, -12.722], [2.193, 5.37, -12.828], [-0.758, 10.082, -13.044], [-7.436, 3.785, -13.318], [0.566, 7.871, -12.972], [3.078, 8.745, -12.156], [-5.3, 4.426, -11.96], [-2.766, 4.343, -12.074], [-0.002, 4.081, -11.529], [-6.5, 6.571, -10.904], [-2.126, 10.794, -10.997], [-2.285, 6.419, -10.664], [2.107, 6.794, -10.787], [-2.074, 2.113, -10.895], [-4.442, 6.557, -9.134], [-4.327, 10.892, -9.324], [-0.035, 6.542, -9.194], [0.026, 10.871, -9.347], [0.068, 2.154, -9.194], [-4.362, 4.309, -7.719], [-4.369, 8.781, -7.695], [0.009, -0.087, -7.701], [0.012, 4.344, -7.674], [-0.01, 8.754, -7.704], [-6.537, 4.358, -6.152], [2.179, 4.358, -6.152], [2.179, 8.716, -6.152], [-2.179, 4.358, -6.152], [-2.179, 8.716, -6.152], [-2.179, 10.896, -4.608], [-6.537, 6.537, -4.608], [2.179, 6.537, -4.608], [-2.179, 2.179, -4.608], [-2.179, 6.537, -4.608], [-4.358, 2.179, -3.064], [-4.358, 6.537, -3.064], [-4.358, 10.896, -3.064], [0.0, 2.179, -3.064], [0.0, 6.537, -3.064], [-4.358, 4.358, -1.532], [-4.358, 8.716, -1.532], [0.0, 0.0, -1.532], [0.0, 4.358, -1.532], [0.0, 8.716, -1.532], [-6.537, 4.358, 0.0], [2.179, 4.358, 0.0], [2.179, 8.716, 0.0], [-2.179, 4.358, 0.0], [-2.179, 8.716, 0.0], [-2.179, 10.896, 1.544], [-6.537, 6.537, 1.544], [2.179, 6.537, 1.544], [-2.179, 2.179, 1.544], [-2.179, 6.537, 1.544], [-4.358, 2.179, 3.088], [-4.358, 6.537, 3.088], [-4.358, 10.896, 3.088], [0.0, 2.179, 3.088], [0.0, 6.537, 3.088], [-4.358, 4.358, 4.62], [-4.358, 8.716, 4.62], [0.0, 0.0, 4.62], [0.0, 4.358, 4.62], [0.0, 8.716, 4.62], [-6.537, 4.358, 6.152], [2.179, 4.358, 6.152], [2.179, 8.716, 6.152], [-2.179, 4.358, 6.152], [-2.179, 8.716, 6.152], [-2.174, 10.893, 7.701], [-6.537, 6.54, 7.69], [2.169, 6.534, 7.696], [-2.192, 2.178, 7.691], [-2.186, 6.541, 7.688], [-4.364, 10.841, 9.231], [-4.358, 6.568, 9.23], [0.005, 10.892, 9.256], [-0.007, 2.156, 9.224], [-0.016, 6.55, 9.243], [-4.364, 13.023, 10.73], [-4.344, 4.392, 10.749], [0.039, 4.343, 10.744], [-0.048, 8.717, 10.816], [-4.362, 8.7, 10.848], [-6.54, 4.347, 12.251], [2.19, 8.67, 12.271], [-2.157, 4.455, 12.327], [-2.188, 8.736, 12.407], [2.139, 4.298, 12.357], [-6.684, 6.444, 13.955], [-2.057, 2.175, 13.886], [-2.075, 10.955, 13.996], [-2.054, 6.591, 14.065], [2.146, 6.45, 13.981], [-4.148, 3.62, 14.309], [-4.421, 6.379, 15.136], [-0.205, 9.79, 15.3], [-4.266, 11.19, 15.219], [-0.022, 2.092, 15.417], [0.139, 6.927, 15.433], [-5.134, 8.784, 15.607], [2.401, 8.72, 15.273], [-6.647, 4.482, 15.894], [0.6, 4.478, 16.158], [-2.023, 5.326, 16.404], [-2.45, 8.346, 16.311], [-4.192, 3.917, 16.821], [-2.876, 10.666, 17.318], [-1.043, 3.032, 17.937], [-6.167, 8.537, 17.948], [0.639, 10.476, 18.107], [-7.233, 6.137, 17.812], [2.843, 9.157, 17.688], [-3.814, 7.43, 18.322], [-0.635, 8.253, 18.114], [0.146, 5.848, 18.517], [-5.137, 11.176, 18.524], [-6.091, 3.728, 18.713], [-3.208, 4.966, 19.003], [-4.459, 9.02, 20.395], [0.834, 3.608, 20.263], [-1.252, 10.07, 20.323], [-2.24, 2.506, 20.508], [-5.626, 6.235, 20.036], [0.075, 0.762, 19.825], [-1.993, 7.357, 20.225], [1.424, 8.37, 19.888], [-4.545, 3.661, 20.957], [-3.447, 11.403, 20.665], [-1.271, 4.879, 20.849], [1.971, 5.906, 20.632], [-4.027, 7.74, 22.592], [-7.269, 6.59, 22.338], [-0.868, 8.678, 22.458], [2.458, 9.824, 22.594], [-2.855, 3.432, 23.245], [-1.575, 11.14, 23.065], [0.737, 4.647, 23.013], [-4.852, 10.136, 23.066], [-5.042, 5.394, 22.724], [-3.99, 12.971, 22.559], [-1.887, 6.268, 22.86], [1.423, 7.499, 22.57], [-5.881, 7.373, 24.662], [-0.233, 2.068, 24.463], [-2.451, 8.499, 24.656], [0.656, 9.591, 24.618], [-4.493, 3.246, 25.418], [-3.337, 10.851, 25.305], [-1.144, 4.458, 25.072], [2.254, 5.481, 25.233], [-3.485, 5.629, 25.129], [-6.724, 4.503, 24.911], [0.047, 6.742, 24.935], [3.177, 7.908, 24.909], [-0.629, 3.03, 27.118], [-3.86, 1.71, 27.382], [-6.023, 8.429, 27.327], [-2.924, 9.317, 27.374], [-7.098, 6.021, 26.957], [-1.552, 0.602, 27.01], [-3.911, 6.934, 27.242], [-0.648, 8.177, 26.92], [-6.374, 3.379, 27.48], [-5.168, 11.217, 27.56], [-3.064, 4.507, 27.717], [0.338, 5.753, 27.566], [-7.614, 7.159, 29.397], [-1.848, 1.82, 29.516], [-4.383, 8.021, 29.733], [-0.982, 9.622, 29.676], [-8.276, 4.279, 29.474], [1.349, 7.924, 29.209], [-5.386, 5.356, 29.26], [-1.822, 6.834, 29.139], [-3.398, 10.53, 29.732], [-6.495, 9.796, 29.602], [-4.143, 3.174, 29.788], [-1.071, 4.406, 29.588]]}, "structure_relaxed_in_r2scan": {"lattice_angstrom": [[4.358, 8.716, 0.0], [-8.716, 4.358, 0.0], [-0.094, -0.896, 46.855]], "species": ["Ga", "Ga", "Ga", "Ga", "Au", "Au", "Au", "Au", "Au", "Au", "Au", "Au", "Al", "Ga", "Ga", "Au", "Ga", "Au", "Al", "Au", "Au", "Au", "Ga", "Au", "Au", "Au", "Au", "Al", "Al", "Al", "Sb", "Sb", "Sb", "Sb", "Sb", "Ga", "Ga", "Ga", "Ga", "Ga", "Sb", "Sb", "Sb", "Sb", "Sb", "Al", "Al", "Al", "Al", "Al", "Sb", "Sb", "Sb", "Sb", "Sb", "Ga", "Ga", "Ga", "Ga", "Ga", "Sb", "Sb", "Sb", "Sb", "Sb", "Al", "Al", "Al", "Al", "Al", "Sb", "Sb", "Sb", "Sb", "Sb", "Ga", "Ga", "Ga", "Ga", "Ga", "Sb", "Sb", "Sb", "Sb", "Sb", "Al", "Al", "Al", "Al", "Al", "Sb", "Sb", "Sb", "Sb", "Sb", "Ga", "Ga", "Ga", "Ga", "Ga", "Sb", "Sb", "Sb", "Sb", "Sb", "Al", "Al", "Al", "Al", "Al", "Au", "Au", "Au", "Au", "Au", "Au", "Ga", "Au", "Au", "Ga", "Au", "Au", "Ga", "Ga", "Au", "Au", "Au", "Ga", "Ga", "Ga", "Ga", "Au", "Au", "Au", "Au", "Au", "Au", "Au", "Au", "Au", "Au", "Au", "Au", "Ga", "Ga", "Ga", "Ga", "Ga", "Ga", "Ga", "Ga", "Au", "Au", "Au", "Au", "Au", "Au", "Au", "Au", "Au", "Au", "Au", "Au", "Ga", "Ga", "Ga", "Ga", "Au", "Au", "Au", "Au", "Au", "Au", "Au", "Au", "Ga", "Ga", "Ga", "Ga", "Au", "Au", "Au", "Au", "Au", "Au", "Au", "Au", "Au", "Au", "Au", "Au", "Ga", "Ga", "Ga", "Ga"], "cartesian_positions_angstrom": [[-3.45, 7.08, -15.343], [-1.515, 0.448, -15.489], [-6.694, 5.378, -15.305], [-0.044, 8.262, -15.67], [-5.963, 7.857, -15.008], [-0.163, 2.739, -14.967], [0.635, 5.668, -15.335], [-2.376, 9.501, -15.042], [-4.962, 3.506, -14.653], [-4.922, 11.146, -15.05], [-2.342, 4.763, -15.054], [-2.731, 2.018, -13.7], [-0.811, 5.765, -13.2], [0.468, 1.821, -12.704], [-5.0, 7.62, -12.626], [-2.379, 7.88, -12.666], [-3.933, 10.119, -12.711], [2.177, 5.433, -12.866], [-0.802, 10.093, -13.062], [-7.429, 3.8, -13.29], [0.55, 7.907, -13.1], [3.003, 8.762, -12.147], [-5.282, 4.414, -11.902], [-2.739, 4.327, -12.057], [0.034, 4.096, -11.504], [-6.496, 6.59, -10.87], [-2.109, 10.828, -10.987], [-2.262, 6.392, -10.672], [2.117, 6.797, -10.781], [-2.054, 2.121, -10.859], [-4.424, 6.566, -9.132], [-4.319, 10.885, -9.321], [-0.02, 6.54, -9.193], [0.045, 10.858, -9.342], [0.061, 2.152, -9.153], [-4.363, 4.307, -7.72], [-4.368, 8.782, -7.68], [0.014, -0.093, -7.686], [0.01, 4.351, -7.659], [-0.012, 8.745, -7.689], [-6.537, 4.358, -6.152], [2.179, 4.358, -6.152], [2.179, 8.716, -6.152], [-2.179, 4.358, -6.152], [-2.179, 8.716, -6.152], [-2.179, 10.896, -4.608], [-6.537, 6.537, -4.608], [2.179, 6.537, -4.608], [-2.179, 2.179, -4.608], [-2.179, 6.537, -4.608], [-4.358, 2.179, -3.064], [-4.358, 6.537, -3.064], [-4.358, 10.896, -3.064], [0.0, 2.179, -3.064], [0.0, 6.537, -3.064], [-4.358, 4.358, -1.532], [-4.358, 8.716, -1.532], [0.0, 0.0, -1.532], [0.0, 4.358, -1.532], [0.0, 8.716, -1.532], [-6.537, 4.358, 0.0], [2.179, 4.358, 0.0], [2.179, 8.716, 0.0], [-2.179, 4.358, 0.0], [-2.179, 8.716, 0.0], [-2.179, 10.896, 1.544], [-6.537, 6.537, 1.544], [2.179, 6.537, 1.544], [-2.179, 2.179, 1.544], [-2.179, 6.537, 1.544], [-4.358, 2.179, 3.088], [-4.358, 6.537, 3.088], [-4.358, 10.896, 3.088], [0.0, 2.179, 3.088], [0.0, 6.537, 3.088], [-4.358, 4.358, 4.62], [-4.358, 8.716, 4.62], [0.0, 0.0, 4.62], [0.0, 4.358, 4.62], [0.0, 8.716, 4.62], [-6.537, 4.358, 6.152], [2.179, 4.358, 6.152], [2.179, 8.716, 6.152], [-2.179, 4.358, 6.152], [-2.179, 8.716, 6.152], [-2.169, 10.894, 7.701], [-6.532, 6.542, 7.688], [2.168, 6.535, 7.698], [-2.19, 2.177, 7.694], [-2.18, 6.542, 7.687], [-4.362, 10.852, 9.223], [-4.352, 6.58, 9.222], [0.008, 10.899, 9.264], [-0.001, 2.175, 9.221], [-0.017, 6.554, 9.252], [-4.346, 13.041, 10.7], [-4.336, 4.411, 10.736], [0.041, 4.35, 10.747], [-0.064, 8.722, 10.813], [-4.366, 8.713, 10.823], [-6.535, 4.367, 12.222], [2.204, 8.67, 12.232], [-2.16, 4.457, 12.332], [-2.204, 8.744, 12.403], [2.153, 4.309, 12.35], [-6.688, 6.449, 13.936], [-2.083, 2.152, 13.864], [-2.058, 10.971, 13.969], [-2.046, 6.588, 14.039], [2.153, 6.478, 13.947], [-4.153, 3.596, 14.317], [-4.42, 6.332, 15.108], [-0.202, 9.76, 15.288], [-4.261, 11.157, 15.179], [-0.044, 2.098, 15.366], [0.133, 6.918, 15.395], [-5.038, 8.738, 15.607], [2.428, 8.71, 15.307], [-6.706, 4.477, 15.902], [0.564, 4.479, 16.103], [-2.046, 5.321, 16.393], [-2.36, 8.258, 16.433], [-4.226, 3.896, 16.834], [-2.943, 10.601, 17.343], [-0.991, 3.049, 17.905], [-6.2, 8.557, 17.882], [0.714, 10.449, 18.045], [-7.248, 6.135, 17.874], [2.98, 9.167, 17.723], [-3.889, 7.428, 18.353], [-0.536, 8.222, 18.27], [0.116, 5.797, 18.484], [-5.184, 11.175, 18.547], [-6.098, 3.679, 18.686], [-3.204, 4.975, 18.978], [-4.576, 8.98, 20.432], [0.86, 3.611, 20.278], [-1.233, 10.095, 20.323], [-2.209, 2.604, 20.475], [-5.64, 6.174, 20.058], [0.097, 0.772, 19.954], [-2.096, 7.427, 20.258], [1.485, 8.52, 19.987], [-4.558, 3.684, 20.953], [-3.476, 11.374, 20.661], [-1.24, 4.975, 20.782], [1.91, 5.98, 20.562], [-4.054, 7.694, 22.652], [-7.324, 6.565, 22.36], [-0.825, 8.709, 22.466], [2.487, 9.833, 22.544], [-2.867, 3.428, 23.188], [-1.556, 11.109, 23.113], [0.736, 4.613, 23.017], [-4.824, 10.103, 23.05], [-5.113, 5.351, 22.758], [-3.946, 12.911, 22.639], [-1.839, 6.298, 22.842], [1.445, 7.485, 22.592], [-5.837, 7.266, 24.74], [-0.236, 1.942, 24.525], [-2.375, 8.463, 24.705], [0.722, 9.558, 24.643], [-4.409, 3.218, 25.43], [-3.332, 10.799, 25.251], [-1.099, 4.365, 25.002], [2.258, 5.371, 25.182], [-3.394, 5.6, 25.074], [-6.667, 4.433, 25.036], [0.069, 6.682, 24.937], [3.167, 7.8, 24.914], [-0.654, 3.01, 27.124], [-3.883, 1.66, 27.41], [-6.059, 8.393, 27.337], [-2.843, 9.377, 27.383], [-7.122, 5.951, 27.069], [-1.57, 0.583, 26.932], [-3.881, 6.999, 27.123], [-0.604, 8.099, 26.932], [-6.287, 3.413, 27.668], [-5.144, 11.175, 27.559], [-3.171, 4.523, 27.664], [0.302, 5.697, 27.574], [-7.644, 7.203, 29.434], [-1.88, 1.869, 29.557], [-4.393, 8.167, 29.676], [-0.971, 9.644, 29.742], [-8.361, 4.375, 29.471], [1.381, 7.963, 29.13], [-5.335, 5.466, 29.436], [-1.887, 6.873, 29.141], [-3.384, 10.643, 29.74], [-6.509, 9.853, 29.6], [-4.159, 3.228, 29.767], [-1.142, 4.432, 29.49]]}}, {"contact_face": "(001)", "contact_strains_percent": [0.5, -5.6], "area_angstrom2": 114.0, "formula": "Al31Au79Ga56Sb48", "electron_barrier_eV": 0.61, "hole_barrier_eV": 0.24, "interface_energy_J_per_m2": 0.31, "rough_electron_barriers_at_the_semiconductors_upper_and_lower_faces_from_the_field_in_its_middle_eV": [0.55, 0.67], "k_mesh": [4, 2, 1], "largest_force_eV_per_angstrom": 0.063, "relaxation_settled": true, "thickest_mixed_layer_angstrom": 0.3, "contact_atoms": 111, "contact_atoms_over_3.6_angstrom_from_the_semiconductors": 78, "structure_from_the_learned_potential": {"lattice_angstrom": [[4.358, 8.716, 0.0], [-8.716, 8.716, 0.0], [-1.644, -2.645, 42.996]], "species": ["Ga", "Ga", "Ga", "Ga", "Ga", "Ga", "Ga", "Ga", "Au", "Au", "Au", "Au", "Au", "Au", "Au", "Au", "Au", "Au", "Au", "Au", "Au", "Au", "Al", "Au", "Au", "Al", "Al", "Al", "Al", "Al", "Al", "Sb", "Sb", "Sb", "Sb", "Sb", "Sb", "Ga", "Ga", "Ga", "Ga", "Ga", "Ga", "Sb", "Sb", "Sb", "Sb", "Sb", "Sb", "Al", "Al", "Al", "Al", "Al", "Al", "Sb", "Sb", "Sb", "Sb", "Sb", "Sb", "Ga", "Ga", "Ga", "Ga", "Ga", "Ga", "Sb", "Sb", "Sb", "Sb", "Sb", "Sb", "Al", "Al", "Al", "Al", "Al", "Al", "Sb", "Sb", "Sb", "Sb", "Sb", "Sb", "Ga", "Ga", "Ga", "Ga", "Ga", "Ga", "Sb", "Sb", "Sb", "Sb", "Sb", "Sb", "Al", "Al", "Al", "Al", "Al", "Al", "Sb", "Sb", "Sb", "Sb", "Sb", "Sb", "Ga", "Ga", "Ga", "Ga", "Ga", "Ga", "Sb", "Sb", "Sb", "Sb", "Sb", "Sb", "Al", "Al", "Al", "Al", "Al", "Al", "Au", "Au", "Au", "Au", "Au", "Au", "Au", "Au", "Au", "Au", "Au", "Au", "Ga", "Au", "Au", "Au", "Ga", "Ga", "Ga", "Ga", "Ga", "Ga", "Ga", "Au", "Au", "Au", "Au", "Au", "Au", "Au", "Au", "Au", "Au", "Au", "Au", "Au", "Au", "Au", "Au", "Ga", "Ga", "Ga", "Ga", "Ga", "Ga", "Ga", "Ga", "Au", "Au", "Au", "Au", "Au", "Au", "Au", "Au", "Au", "Au", "Au", "Au", "Au", "Au", "Au", "Au", "Ga", "Ga", "Ga", "Ga", "Ga", "Ga", "Ga", "Ga", "Au", "Au", "Au", "Au", "Au", "Au", "Au", "Au", "Au", "Au", "Au", "Au", "Au", "Au", "Au", "Au"], "cartesian_positions_angstrom": [[-2.342, 13.536, -14.889], [-0.034, 4.412, -14.852], [-5.446, 13.35, -14.842], [-6.985, 8.978, -14.732], [-3.568, 4.795, -14.448], [-3.433, 8.966, -14.482], [3.066, 8.968, -14.583], [-0.229, 9.112, -14.387], [-5.112, 6.994, -14.092], [2.422, 6.658, -13.578], [-0.488, 6.593, -13.581], [-3.465, 15.309, -13.319], [0.32, 2.03, -13.333], [-1.72, 3.975, -12.614], [-4.107, 10.541, -12.435], [-0.045, 11.236, -12.496], [1.105, 8.695, -12.076], [-1.743, 8.744, -12.106], [-2.346, 12.941, -12.126], [-6.492, 8.876, -12.076], [-5.091, 13.175, -11.99], [0.921, 4.494, -11.947], [-4.125, 7.946, -11.86], [-4.083, 5.327, -11.845], [3.801, 8.632, -11.665], [-1.74, 6.255, -11.335], [2.283, 10.752, -11.002], [-6.493, 11.171, -11.004], [-2.381, 15.253, -10.892], [2.186, 6.559, -10.905], [-2.058, 10.887, -10.705], [-4.508, 6.537, -9.272], [-0.016, 6.511, -9.282], [0.058, 2.183, -9.282], [0.158, 10.887, -9.198], [-4.441, 15.264, -9.185], [-4.352, 10.956, -9.224], [-4.349, 4.351, -7.696], [-4.363, 8.767, -7.715], [-4.36, 13.082, -7.659], [0.004, 0.047, -7.694], [-0.005, 4.339, -7.716], [-0.005, 8.7, -7.704], [-2.179, 13.075, -6.152], [-6.537, 8.716, -6.152], [2.179, 4.358, -6.152], [2.179, 8.716, -6.152], [-2.179, 4.358, -6.152], [-2.179, 8.716, -6.152], [-2.179, 10.896, -4.608], [-6.537, 6.537, -4.608], [-6.537, 10.896, -4.608], [2.179, 6.537, -4.608], [-2.179, 2.179, -4.608], [-2.179, 6.537, -4.608], [0.0, 10.896, -3.064], [-4.358, 6.537, -3.064], [-4.358, 10.896, -3.064], [-4.358, 15.254, -3.064], [0.0, 2.179, -3.064], [0.0, 6.537, -3.064], [-4.358, 4.358, -1.532], [-4.358, 8.716, -1.532], [-4.358, 13.075, -1.532], [0.0, 0.0, -1.532], [0.0, 4.358, -1.532], [0.0, 8.716, -1.532], [-2.179, 13.075, 0.0], [-6.537, 8.716, 0.0], [2.179, 4.358, 0.0], [2.179, 8.716, 0.0], [-2.179, 4.358, 0.0], [-2.179, 8.716, 0.0], [-2.179, 10.896, 1.544], [-6.537, 6.537, 1.544], [-6.537, 10.896, 1.544], [2.179, 6.537, 1.544], [-2.179, 2.179, 1.544], [-2.179, 6.537, 1.544], [0.0, 10.896, 3.088], [-4.358, 6.537, 3.088], [-4.358, 10.896, 3.088], [-4.358, 15.254, 3.088], [0.0, 2.179, 3.088], [0.0, 6.537, 3.088], [-4.358, 4.358, 4.62], [-4.358, 8.716, 4.62], [-4.358, 13.075, 4.62], [0.0, 0.0, 4.62], [0.0, 4.358, 4.62], [0.0, 8.716, 4.62], [-2.179, 13.075, 6.152], [-6.537, 8.716, 6.152], [2.179, 4.358, 6.152], [2.179, 8.716, 6.152], [-2.179, 4.358, 6.152], [-2.179, 8.716, 6.152], [-2.182, 10.897, 7.693], [-6.544, 6.534, 7.688], [-6.544, 10.9, 7.695], [2.174, 6.531, 7.693], [-2.191, 2.183, 7.695], [-2.178, 6.534, 7.696], [-4.365, 6.529, 9.228], [-4.362, 15.236, 9.228], [-4.362, 10.915, 9.232], [-0.011, 2.18, 9.244], [-0.009, 10.885, 9.247], [0.001, 6.539, 9.252], [-4.375, 8.724, 10.74], [-4.358, 4.356, 10.779], [-0.007, 4.359, 10.797], [4.333, 8.698, 10.757], [-4.335, 13.078, 10.807], [0.008, 8.711, 10.807], [-6.561, 8.689, 12.254], [-6.522, 13.058, 12.332], [-2.211, 8.706, 12.292], [-2.206, 4.304, 12.345], [-2.159, 13.081, 12.357], [2.199, 8.68, 12.346], [-2.16, 6.526, 13.92], [-6.593, 10.759, 13.985], [-2.08, 10.806, 13.99], [2.117, 6.539, 14.092], [-6.466, 6.643, 14.066], [-2.094, 2.097, 14.043], [-4.305, 7.67, 14.827], [-0.038, 7.617, 14.908], [-5.694, 12.93, 15.046], [-0.163, 4.873, 15.11], [-3.096, 4.233, 15.178], [-2.725, 13.062, 15.161], [-4.272, 10.503, 15.334], [-4.308, 15.483, 15.379], [0.021, 10.402, 15.367], [0.031, 2.134, 15.449], [-6.689, 8.875, 15.878], [2.458, 8.805, 15.813], [-2.218, 9.308, 16.445], [-5.1, 5.689, 16.721], [-2.228, 6.741, 16.526], [1.847, 6.054, 16.863], [-0.209, 3.97, 17.541], [-5.548, 12.349, 17.505], [-3.511, 3.49, 17.551], [-2.44, 12.6, 17.622], [-4.279, 17.13, 17.57], [0.652, 8.507, 17.601], [-5.053, 8.242, 17.739], [-7.337, 10.634, 18.237], [-1.655, 1.653, 18.28], [-3.865, 10.418, 18.374], [-0.911, 10.468, 18.366], [-3.438, 6.649, 19.01], [-2.611, 15.407, 18.763], [-0.436, 6.473, 18.698], [3.091, 6.85, 19.181], [1.592, 4.434, 19.52], [-1.929, 4.192, 19.526], [-4.029, 13.066, 19.572], [-0.685, 13.051, 19.585], [0.857, 8.791, 20.186], [-2.235, 8.84, 20.355], [0.246, 0.206, 20.298], [-5.479, 8.872, 20.271], [-7.14, 11.011, 21.006], [-1.753, 1.982, 20.946], [-3.844, 10.905, 21.049], [-0.647, 10.879, 21.066], [1.03, 6.31, 21.159], [-2.066, 6.192, 21.228], [-4.087, 15.007, 21.288], [-5.298, 6.316, 21.184], [-3.351, 4.064, 22.126], [-2.202, 12.849, 22.078], [-0.249, 4.092, 21.949], [-5.554, 12.918, 22.03], [-6.888, 7.831, 22.644], [2.75, 7.813, 22.345], [-3.737, 7.753, 22.668], [-0.619, 7.789, 22.65], [0.989, 10.091, 23.013], [-2.285, 10.193, 23.105], [-0.148, 1.456, 22.995], [-5.482, 10.226, 22.963], [1.281, 5.738, 23.811], [-1.889, 5.644, 24.112], [-3.891, 14.406, 23.932], [-5.028, 5.617, 24.135], [-3.386, 3.514, 24.699], [-2.242, 12.314, 24.733], [-0.108, 3.567, 24.571], [-5.652, 12.427, 24.545], [1.038, 8.17, 24.858], [-2.115, 8.242, 24.937], [-4.282, 16.928, 24.68], [-5.301, 8.208, 24.875], [-7.085, 10.36, 25.379], [-1.821, 1.472, 25.489], [-3.975, 10.363, 25.491], [-0.655, 10.341, 25.617], [-3.478, 6.598, 26.484], [-2.377, 15.316, 26.357], [-0.37, 6.56, 26.451], [2.866, 6.652, 26.073], [1.523, 4.211, 26.656], [-1.628, 4.051, 26.648], [-4.08, 13.015, 26.535], [-0.386, 12.837, 26.89], [0.702, 8.827, 27.725], [-2.336, 8.951, 27.646], [0.138, 0.094, 27.288], [-5.441, 8.801, 27.674]]}, "structure_relaxed_in_r2scan": {"lattice_angstrom": [[4.358, 8.716, 0.0], [-8.716, 8.716, 0.0], [-1.651, -2.654, 43.076]], "species": ["Ga", "Ga", "Ga", "Ga", "Ga", "Ga", "Ga", "Ga", "Au", "Au", "Au", "Au", "Au", "Au", "Au", "Au", "Au", "Au", "Au", "Au", "Au", "Au", "Al", "Au", "Au", "Al", "Al", "Al", "Al", "Al", "Al", "Sb", "Sb", "Sb", "Sb", "Sb", "Sb", "Ga", "Ga", "Ga", "Ga", "Ga", "Ga", "Sb", "Sb", "Sb", "Sb", "Sb", "Sb", "Al", "Al", "Al", "Al", "Al", "Al", "Sb", "Sb", "Sb", "Sb", "Sb", "Sb", "Ga", "Ga", "Ga", "Ga", "Ga", "Ga", "Sb", "Sb", "Sb", "Sb", "Sb", "Sb", "Al", "Al", "Al", "Al", "Al", "Al", "Sb", "Sb", "Sb", "Sb", "Sb", "Sb", "Ga", "Ga", "Ga", "Ga", "Ga", "Ga", "Sb", "Sb", "Sb", "Sb", "Sb", "Sb", "Al", "Al", "Al", "Al", "Al", "Al", "Sb", "Sb", "Sb", "Sb", "Sb", "Sb", "Ga", "Ga", "Ga", "Ga", "Ga", "Ga", "Sb", "Sb", "Sb", "Sb", "Sb", "Sb", "Al", "Al", "Al", "Al", "Al", "Al", "Au", "Au", "Au", "Au", "Au", "Au", "Au", "Au", "Au", "Au", "Au", "Au", "Ga", "Au", "Au", "Au", "Ga", "Ga", "Ga", "Ga", "Ga", "Ga", "Ga", "Au", "Au", "Au", "Au", "Au", "Au", "Au", "Au", "Au", "Au", "Au", "Au", "Au", "Au", "Au", "Au", "Ga", "Ga", "Ga", "Ga", "Ga", "Ga", "Ga", "Ga", "Au", "Au", "Au", "Au", "Au", "Au", "Au", "Au", "Au", "Au", "Au", "Au", "Au", "Au", "Au", "Au", "Ga", "Ga", "Ga", "Ga", "Ga", "Ga", "Ga", "Ga", "Au", "Au", "Au", "Au", "Au", "Au", "Au", "Au", "Au", "Au", "Au", "Au", "Au", "Au", "Au", "Au"], "cartesian_positions_angstrom": [[-2.341, 13.568, -14.898], [-0.144, 4.414, -14.887], [-5.607, 13.341, -14.945], [-6.971, 8.986, -14.713], [-3.679, 4.771, -14.436], [-3.546, 8.986, -14.584], [3.112, 9.0, -14.749], [-0.377, 9.004, -14.439], [-5.136, 6.982, -14.182], [2.457, 6.716, -13.635], [-0.5, 6.545, -13.49], [-3.431, 15.33, -13.213], [0.25, 2.012, -13.403], [-1.764, 4.027, -12.53], [-4.14, 10.664, -12.654], [-0.088, 11.242, -12.542], [1.063, 8.715, -12.152], [-1.768, 8.765, -12.089], [-2.364, 12.938, -12.096], [-6.546, 8.925, -12.018], [-5.12, 13.235, -12.097], [0.91, 4.43, -11.983], [-4.168, 8.08, -11.988], [-4.168, 5.418, -11.889], [3.742, 8.655, -11.711], [-1.851, 6.326, -11.214], [2.219, 10.77, -10.973], [-6.402, 11.198, -10.946], [-2.214, 15.279, -10.844], [2.182, 6.559, -10.952], [-2.118, 10.857, -10.698], [-4.353, 6.49, -9.222], [0.016, 6.506, -9.279], [0.062, 2.186, -9.316], [0.112, 10.863, -9.173], [-4.389, 15.264, -9.242], [-4.348, 10.975, -9.158], [-4.354, 4.31, -7.664], [-4.356, 8.775, -7.691], [-4.356, 13.118, -7.641], [0.009, 0.049, -7.71], [-0.002, 4.325, -7.711], [0.001, 8.677, -7.683], [-2.179, 13.075, -6.152], [-6.537, 8.716, -6.152], [2.179, 4.358, -6.152], [2.179, 8.716, -6.152], [-2.179, 4.358, -6.152], [-2.179, 8.716, -6.152], [-2.179, 10.896, -4.608], [-6.537, 6.537, -4.608], [-6.537, 10.896, -4.608], [2.179, 6.537, -4.608], [-2.179, 2.179, -4.608], [-2.179, 6.537, -4.608], [0.0, 10.896, -3.064], [-4.358, 6.537, -3.064], [-4.358, 10.896, -3.064], [-4.358, 15.254, -3.064], [0.0, 2.179, -3.064], [0.0, 6.537, -3.064], [-4.358, 4.358, -1.532], [-4.358, 8.716, -1.532], [-4.358, 13.075, -1.532], [0.0, 0.0, -1.532], [0.0, 4.358, -1.532], [0.0, 8.716, -1.532], [-2.179, 13.075, 0.0], [-6.537, 8.716, 0.0], [2.179, 4.358, 0.0], [2.179, 8.716, 0.0], [-2.179, 4.358, 0.0], [-2.179, 8.716, 0.0], [-2.179, 10.896, 1.544], [-6.537, 6.537, 1.544], [-6.537, 10.896, 1.544], [2.179, 6.537, 1.544], [-2.179, 2.179, 1.544], [-2.179, 6.537, 1.544], [0.0, 10.896, 3.088], [-4.358, 6.537, 3.088], [-4.358, 10.896, 3.088], [-4.358, 15.254, 3.088], [0.0, 2.179, 3.088], [0.0, 6.537, 3.088], [-4.358, 4.358, 4.62], [-4.358, 8.716, 4.62], [-4.358, 13.075, 4.62], [0.0, 0.0, 4.62], [0.0, 4.358, 4.62], [0.0, 8.716, 4.62], [-2.179, 13.075, 6.152], [-6.537, 8.716, 6.152], [2.179, 4.358, 6.152], [2.179, 8.716, 6.152], [-2.179, 4.358, 6.152], [-2.179, 8.716, 6.152], [-2.175, 10.896, 7.694], [-6.534, 6.531, 7.686], [-6.537, 10.903, 7.7], [2.175, 6.526, 7.691], [-2.189, 2.186, 7.692], [-2.178, 6.533, 7.694], [-4.359, 6.528, 9.232], [-4.357, 15.213, 9.214], [-4.35, 10.908, 9.236], [-0.014, 2.19, 9.238], [-0.0, 10.881, 9.247], [0.0, 6.538, 9.247], [-4.365, 8.719, 10.739], [-4.342, 4.35, 10.77], [-0.018, 4.367, 10.793], [4.332, 8.684, 10.7], [-4.316, 13.067, 10.805], [0.003, 8.703, 10.793], [-6.579, 8.711, 12.206], [-6.518, 13.049, 12.298], [-2.202, 8.721, 12.281], [-2.209, 4.311, 12.352], [-2.136, 13.104, 12.354], [2.213, 8.674, 12.306], [-2.171, 6.548, 13.925], [-6.645, 10.779, 13.933], [-2.06, 10.829, 13.969], [2.134, 6.518, 14.016], [-6.499, 6.697, 14.004], [-2.084, 2.08, 14.01], [-4.344, 7.555, 15.001], [0.001, 7.616, 14.831], [-5.662, 12.931, 15.017], [-0.114, 4.914, 15.21], [-3.05, 4.273, 15.189], [-2.714, 13.1, 15.165], [-4.313, 10.478, 15.198], [-4.319, 15.506, 15.327], [0.05, 10.414, 15.33], [0.016, 2.141, 15.428], [-6.71, 8.89, 15.895], [2.466, 8.81, 15.899], [-2.281, 9.36, 16.396], [-5.092, 5.608, 16.87], [-2.142, 6.785, 16.56], [1.97, 6.069, 16.874], [-0.197, 3.872, 17.561], [-5.539, 12.345, 17.483], [-3.475, 3.37, 17.508], [-2.426, 12.513, 17.6], [-4.262, 17.061, 17.588], [0.446, 8.434, 17.429], [-5.069, 8.246, 17.728], [-7.256, 10.583, 18.271], [-1.56, 1.657, 18.3], [-3.865, 10.417, 18.35], [-0.904, 10.437, 18.372], [-3.452, 6.633, 19.015], [-2.562, 15.459, 18.931], [-0.367, 6.372, 18.692], [3.078, 6.838, 19.263], [1.619, 4.42, 19.521], [-1.964, 4.172, 19.538], [-3.999, 13.1, 19.561], [-0.656, 13.012, 19.59], [0.94, 8.735, 20.018], [-2.118, 8.732, 20.306], [0.246, 0.209, 20.334], [-5.425, 8.897, 20.292], [-7.136, 11.038, 21.024], [-1.806, 1.946, 20.96], [-3.788, 10.905, 21.003], [-0.626, 10.812, 21.052], [1.05, 6.339, 21.167], [-2.003, 6.211, 21.222], [-4.088, 15.048, 21.349], [-5.302, 6.301, 21.2], [-3.345, 4.128, 22.132], [-2.172, 12.833, 22.066], [-0.27, 4.164, 21.929], [-5.526, 12.984, 22.037], [-6.862, 7.906, 22.673], [2.701, 7.897, 22.46], [-3.722, 7.794, 22.639], [-0.582, 7.817, 22.744], [0.94, 10.16, 23.035], [-2.297, 10.188, 23.081], [-0.136, 1.542, 22.961], [-5.458, 10.296, 22.934], [1.262, 5.78, 23.825], [-1.887, 5.679, 24.158], [-3.759, 14.404, 23.94], [-5.042, 5.665, 24.078], [-3.364, 3.557, 24.739], [-2.187, 12.284, 24.753], [-0.115, 3.617, 24.627], [-5.658, 12.487, 24.556], [1.089, 8.184, 24.999], [-2.205, 8.252, 24.968], [-4.342, 16.956, 24.63], [-5.306, 8.229, 24.885], [-7.074, 10.338, 25.338], [-1.778, 1.554, 25.449], [-3.969, 10.378, 25.475], [-0.618, 10.252, 25.587], [-3.605, 6.568, 26.485], [-2.481, 15.435, 26.368], [-0.465, 6.625, 26.519], [2.942, 6.558, 26.046], [1.538, 4.184, 26.686], [-1.622, 4.07, 26.798], [-4.042, 13.006, 26.553], [-0.428, 12.76, 26.877], [0.562, 8.848, 27.892], [-2.413, 8.903, 27.658], [-0.021, 0.1, 27.258], [-5.487, 8.901, 27.65]]}}, {"contact_face": "(001)", "contact_strains_percent": [0.5, -5.6], "area_angstrom2": 114.0, "formula": "Al33Au67Ga56Sb48", "electron_barrier_eV": 0.53, "hole_barrier_eV": 0.32, "interface_energy_J_per_m2": 0.34, "k_mesh": [4, 2, 1], "largest_force_eV_per_angstrom": 0.055, "relaxation_settled": true, "thickest_mixed_layer_angstrom": 3.2, "contact_atoms": 99, "contact_atoms_over_3.6_angstrom_from_the_semiconductors": 63, "structure_from_the_learned_potential": {"lattice_angstrom": [[8.716, 4.358, 0.0], [-8.716, 8.716, 0.0], [-4.094, 3.293, 42.135]], "species": ["Au", "Au", "Au", "Au", "Ga", "Ga", "Ga", "Ga", "Ga", "Ga", "Ga", "Ga", "Au", "Au", "Au", "Au", "Au", "Au", "Au", "Al", "Au", "Au", "Au", "Au", "Au", "Al", "Al", "Al", "Al", "Al", "Al", "Sb", "Sb", "Sb", "Sb", "Sb", "Sb", "Ga", "Ga", "Ga", "Ga", "Ga", "Ga", "Sb", "Sb", "Sb", "Sb", "Sb", "Sb", "Al", "Al", "Al", "Al", "Al", "Al", "Sb", "Sb", "Sb", "Sb", "Sb", "Sb", "Ga", "Ga", "Ga", "Ga", "Ga", "Ga", "Sb", "Sb", "Sb", "Sb", "Sb", "Sb", "Al", "Al", "Al", "Al", "Al", "Al", "Sb", "Sb", "Sb", "Sb", "Sb", "Sb", "Ga", "Ga", "Ga", "Ga", "Ga", "Ga", "Sb", "Sb", "Sb", "Sb", "Sb", "Sb", "Al", "Al", "Al", "Al", "Al", "Al", "Sb", "Sb", "Sb", "Sb", "Sb", "Sb", "Ga", "Ga", "Ga", "Ga", "Ga", "Ga", "Sb", "Sb", "Sb", "Sb", "Sb", "Sb", "Al", "Al", "Al", "Al", "Al", "Au", "Al", "Al", "Au", "Au", "Au", "Au", "Au", "Ga", "Ga", "Au", "Au", "Ga", "Ga", "Ga", "Ga", "Au", "Au", "Au", "Al", "Ga", "Au", "Ga", "Au", "Au", "Au", "Au", "Au", "Au", "Au", "Au", "Au", "Au", "Au", "Ga", "Ga", "Ga", "Ga", "Ga", "Ga", "Ga", "Ga", "Au", "Au", "Au", "Au", "Au", "Au", "Au", "Au", "Au", "Au", "Au", "Au", "Au", "Au", "Au", "Au", "Ga", "Ga", "Ga", "Ga", "Ga", "Ga", "Ga", "Ga", "Au", "Au", "Au", "Au", "Au", "Au", "Au", "Au", "Au", "Au", "Au", "Au"], "cartesian_positions_angstrom": [[-1.231, 11.283, -15.156], [-1.59, 5.455, -15.116], [-1.254, 8.322, -15.057], [-1.684, 1.672, -14.992], [0.13, 3.607, -14.463], [-8.33, 8.726, -14.365], [0.836, 9.844, -14.588], [0.758, 6.548, -14.14], [-4.174, 8.587, -14.372], [4.551, 6.215, -14.087], [-4.074, 4.961, -14.05], [3.757, 2.907, -13.645], [-5.869, 6.71, -13.414], [2.56, 0.828, -12.859], [-2.727, 10.264, -12.99], [-2.84, 7.013, -12.886], [-0.079, 1.916, -12.52], [1.576, 8.503, -12.374], [6.468, 4.39, -12.277], [-0.919, 8.583, -12.433], [-1.773, 4.297, -12.244], [1.022, 4.669, -12.176], [3.764, 4.695, -11.818], [4.284, 7.763, -12.011], [0.488, 12.138, -11.906], [2.195, 2.57, -11.033], [2.284, 10.513, -10.968], [2.141, 6.572, -10.864], [6.509, 6.537, -10.876], [-2.14, 11.123, -10.742], [-2.136, 6.217, -10.664], [4.311, 2.177, -9.311], [-4.38, 6.487, -9.246], [0.043, 2.187, -9.281], [0.076, 10.908, -9.254], [0.041, 6.521, -9.185], [4.354, 6.517, -9.191], [-4.363, 4.356, -7.667], [-4.375, 8.719, -7.73], [0.021, 0.026, -7.71], [0.003, 4.321, -7.688], [-0.002, 8.703, -7.679], [4.354, 4.279, -7.684], [2.179, 8.716, -6.152], [-6.537, 8.716, -6.152], [6.537, 4.358, -6.152], [-2.179, 4.358, -6.152], [-2.179, 8.716, -6.152], [2.179, 4.358, -6.152], [2.179, 6.537, -4.608], [-6.537, 6.537, -4.608], [-2.179, 10.896, -4.608], [-2.179, 2.179, -4.608], [-2.179, 6.537, -4.608], [2.179, 2.179, -4.608], [4.358, 6.537, -3.064], [-4.358, 6.537, -3.064], [0.0, 10.896, -3.064], [0.0, 2.179, -3.064], [0.0, 6.537, -3.064], [4.358, 2.179, -3.064], [-4.358, 4.358, -1.532], [-4.358, 8.716, -1.532], [0.0, 0.0, -1.532], [0.0, 4.358, -1.532], [0.0, 8.716, -1.532], [4.358, 4.358, -1.532], [2.179, 8.716, 0.0], [-6.537, 8.716, 0.0], [6.537, 4.358, 0.0], [-2.179, 4.358, 0.0], [-2.179, 8.716, 0.0], [2.179, 4.358, 0.0], [2.179, 6.537, 1.544], [-6.537, 6.537, 1.544], [-2.179, 10.896, 1.544], [-2.179, 2.179, 1.544], [-2.179, 6.537, 1.544], [2.179, 2.179, 1.544], [4.358, 6.537, 3.088], [-4.358, 6.537, 3.088], [0.0, 10.896, 3.088], [0.0, 2.179, 3.088], [0.0, 6.537, 3.088], [4.358, 2.179, 3.088], [-4.358, 4.358, 4.62], [-4.358, 8.716, 4.62], [0.0, 0.0, 4.62], [0.0, 4.358, 4.62], [0.0, 8.716, 4.62], [4.358, 4.358, 4.62], [2.179, 8.716, 6.152], [-6.537, 8.716, 6.152], [6.537, 4.358, 6.152], [-2.179, 4.358, 6.152], [-2.179, 8.716, 6.152], [2.179, 4.358, 6.152], [2.179, 6.539, 7.692], [-6.533, 6.533, 7.685], [-2.181, 10.892, 7.692], [-2.19, 2.181, 7.703], [-2.174, 6.539, 7.696], [2.164, 2.181, 7.684], [4.344, 2.189, 9.217], [0.008, 6.544, 9.242], [0.009, 10.852, 9.227], [-4.361, 6.507, 9.231], [-0.001, 2.173, 9.242], [4.342, 6.557, 9.252], [-4.389, 8.706, 10.718], [0.003, 13.029, 10.738], [4.339, 4.363, 10.771], [0.008, 4.369, 10.775], [0.077, 8.702, 10.821], [4.351, 8.722, 10.833], [-2.205, 8.722, 12.242], [-6.548, 8.729, 12.316], [6.554, 4.384, 12.262], [2.168, 4.389, 12.319], [-2.167, 4.336, 12.354], [2.214, 8.774, 12.48], [-2.406, 10.916, 13.739], [-2.018, 6.582, 13.836], [2.041, 2.204, 13.869], [-2.072, 2.132, 13.922], [2.234, 6.51, 13.97], [1.988, 11.011, 14.094], [-4.614, 8.126, 14.756], [4.279, 4.428, 15.639], [-4.14, 5.572, 14.795], [4.531, 6.878, 15.247], [-4.486, 10.701, 15.158], [-0.056, 6.792, 15.274], [-0.044, 1.912, 15.39], [0.54, 9.286, 15.369], [0.332, 12.44, 15.499], [-1.514, 10.704, 16.035], [2.105, 5.519, 16.408], [-0.331, 4.34, 16.305], [6.622, 6.3, 17.038], [2.151, 2.55, 16.721], [-1.768, 6.872, 17.223], [-3.489, 8.742, 17.038], [4.098, 4.87, 18.341], [-2.961, 4.476, 17.085], [-4.664, 6.486, 17.175], [3.366, 7.545, 17.55], [1.514, 10.867, 17.429], [-3.337, 11.381, 17.797], [0.751, 8.075, 17.748], [0.809, 0.614, 17.881], [1.192, 4.213, 18.675], [6.913, 4.561, 18.912], [-1.523, 3.476, 19.221], [-0.706, 6.303, 19.506], [-1.215, 10.034, 18.802], [-5.031, 7.871, 19.391], [3.208, 1.887, 19.027], [2.689, 6.717, 19.992], [3.641, 9.427, 19.3], [5.002, 4.431, 20.769], [5.072, 7.763, 20.738], [-3.085, 6.566, 20.574], [-3.369, 9.772, 20.337], [0.55, 12.025, 19.777], [0.513, 2.218, 20.264], [0.819, 5.711, 21.619], [0.812, 8.832, 20.185], [-1.396, 8.48, 21.512], [-1.478, 11.626, 21.34], [6.96, 6.038, 21.51], [-1.586, 4.879, 21.924], [2.467, 3.833, 21.276], [1.926, 8.012, 22.448], [2.067, 10.762, 21.405], [-6.604, 9.323, 21.445], [-4.148, 8.198, 22.452], [-4.092, 11.16, 22.441], [4.309, 6.152, 22.682], [4.4, 9.559, 22.616], [0.072, 13.099, 23.292], [0.198, 2.999, 23.052], [-0.174, 6.683, 23.897], [0.102, 10.031, 23.479], [-2.07, 8.454, 24.11], [-1.95, 11.513, 24.001], [6.668, 6.205, 24.1], [-2.228, 5.17, 24.432], [-6.149, 8.585, 24.109], [2.648, 3.388, 23.884], [2.462, 6.386, 24.5], [2.471, 9.536, 24.544], [4.836, 4.321, 24.886], [4.598, 7.828, 25.094], [-4.284, 6.88, 25.065], [-3.97, 9.996, 25.06], [1.006, 7.354, 26.627], [1.068, 11.345, 25.866], [1.254, 1.712, 25.413], [0.948, 4.588, 25.572], [7.528, 4.468, 25.984], [-1.569, 3.346, 26.242], [-1.739, 6.921, 26.413], [-1.392, 9.956, 26.33]]}, "structure_relaxed_in_r2scan": {"lattice_angstrom": [[8.716, 4.358, 0.0], [-8.716, 8.716, 0.0], [-4.197, 3.285, 42.195]], "species": ["Au", "Au", "Au", "Au", "Ga", "Ga", "Ga", "Ga", "Ga", "Ga", "Ga", "Ga", "Au", "Au", "Au", "Au", "Au", "Au", "Au", "Al", "Au", "Au", "Au", "Au", "Au", "Al", "Al", "Al", "Al", "Al", "Al", "Sb", "Sb", "Sb", "Sb", "Sb", "Sb", "Ga", "Ga", "Ga", "Ga", "Ga", "Ga", "Sb", "Sb", "Sb", "Sb", "Sb", "Sb", "Al", "Al", "Al", "Al", "Al", "Al", "Sb", "Sb", "Sb", "Sb", "Sb", "Sb", "Ga", "Ga", "Ga", "Ga", "Ga", "Ga", "Sb", "Sb", "Sb", "Sb", "Sb", "Sb", "Al", "Al", "Al", "Al", "Al", "Al", "Sb", "Sb", "Sb", "Sb", "Sb", "Sb", "Ga", "Ga", "Ga", "Ga", "Ga", "Ga", "Sb", "Sb", "Sb", "Sb", "Sb", "Sb", "Al", "Al", "Al", "Al", "Al", "Al", "Sb", "Sb", "Sb", "Sb", "Sb", "Sb", "Ga", "Ga", "Ga", "Ga", "Ga", "Ga", "Sb", "Sb", "Sb", "Sb", "Sb", "Sb", "Al", "Al", "Al", "Al", "Al", "Au", "Al", "Al", "Au", "Au", "Au", "Au", "Au", "Ga", "Ga", "Au", "Au", "Ga", "Ga", "Ga", "Ga", "Au", "Au", "Au", "Al", "Ga", "Au", "Ga", "Au", "Au", "Au", "Au", "Au", "Au", "Au", "Au", "Au", "Au", "Au", "Ga", "Ga", "Ga", "Ga", "Ga", "Ga", "Ga", "Ga", "Au", "Au", "Au", "Au", "Au", "Au", "Au", "Au", "Au", "Au", "Au", "Au", "Au", "Au", "Au", "Au", "Ga", "Ga", "Ga", "Ga", "Ga", "Ga", "Ga", "Ga", "Au", "Au", "Au", "Au", "Au", "Au", "Au", "Au", "Au", "Au", "Au", "Au"], "cartesian_positions_angstrom": [[-1.163, 11.208, -15.233], [-1.521, 5.453, -15.108], [-1.167, 8.319, -14.984], [-1.672, 1.629, -15.005], [0.186, 3.591, -14.492], [-8.307, 8.692, -14.391], [0.918, 9.855, -14.598], [0.774, 6.537, -14.101], [-4.148, 8.611, -14.366], [4.529, 6.139, -14.205], [-3.957, 4.916, -14.03], [3.648, 2.892, -13.657], [-5.771, 6.652, -13.397], [2.575, 0.782, -12.828], [-2.72, 10.354, -13.033], [-2.808, 7.034, -12.89], [-0.106, 1.911, -12.606], [1.543, 8.567, -12.343], [6.475, 4.402, -12.158], [-0.975, 8.65, -12.257], [-1.821, 4.304, -12.223], [0.977, 4.636, -12.14], [3.752, 4.677, -11.812], [4.252, 7.609, -12.108], [0.505, 12.21, -11.877], [2.173, 2.56, -11.022], [2.262, 10.575, -10.942], [2.086, 6.581, -10.898], [6.536, 6.575, -10.824], [-2.15, 11.057, -10.726], [-2.122, 6.257, -10.655], [4.299, 2.154, -9.3], [-4.382, 6.502, -9.243], [0.054, 2.22, -9.252], [0.065, 10.933, -9.236], [0.046, 6.527, -9.152], [4.342, 6.522, -9.206], [-4.372, 4.371, -7.674], [-4.376, 8.711, -7.709], [0.017, 0.046, -7.697], [0.004, 4.34, -7.655], [0.004, 8.712, -7.666], [4.353, 4.282, -7.696], [2.179, 8.716, -6.152], [-6.537, 8.716, -6.152], [6.537, 4.358, -6.152], [-2.179, 4.358, -6.152], [-2.179, 8.716, -6.152], [2.179, 4.358, -6.152], [2.179, 6.537, -4.608], [-6.537, 6.537, -4.608], [-2.179, 10.896, -4.608], [-2.179, 2.179, -4.608], [-2.179, 6.537, -4.608], [2.179, 2.179, -4.608], [4.358, 6.537, -3.064], [-4.358, 6.537, -3.064], [0.0, 10.896, -3.064], [0.0, 2.179, -3.064], [0.0, 6.537, -3.064], [4.358, 2.179, -3.064], [-4.358, 4.358, -1.532], [-4.358, 8.716, -1.532], [0.0, 0.0, -1.532], [0.0, 4.358, -1.532], [0.0, 8.716, -1.532], [4.358, 4.358, -1.532], [2.179, 8.716, 0.0], [-6.537, 8.716, 0.0], [6.537, 4.358, 0.0], [-2.179, 4.358, 0.0], [-2.179, 8.716, 0.0], [2.179, 4.358, 0.0], [2.179, 6.537, 1.544], [-6.537, 6.537, 1.544], [-2.179, 10.896, 1.544], [-2.179, 2.179, 1.544], [-2.179, 6.537, 1.544], [2.179, 2.179, 1.544], [4.358, 6.537, 3.088], [-4.358, 6.537, 3.088], [0.0, 10.896, 3.088], [0.0, 2.179, 3.088], [0.0, 6.537, 3.088], [4.358, 2.179, 3.088], [-4.358, 4.358, 4.62], [-4.358, 8.716, 4.62], [0.0, 0.0, 4.62], [0.0, 4.358, 4.62], [0.0, 8.716, 4.62], [4.358, 4.358, 4.62], [2.179, 8.716, 6.152], [-6.537, 8.716, 6.152], [6.537, 4.358, 6.152], [-2.179, 4.358, 6.152], [-2.179, 8.716, 6.152], [2.179, 4.358, 6.152], [2.195, 6.537, 7.693], [-6.521, 6.532, 7.687], [-2.178, 10.889, 7.688], [-2.182, 2.18, 7.701], [-2.166, 6.538, 7.693], [2.18, 2.18, 7.686], [4.36, 2.188, 9.218], [0.019, 6.53, 9.231], [0.014, 10.842, 9.213], [-4.344, 6.511, 9.23], [0.007, 2.167, 9.231], [4.359, 6.548, 9.256], [-4.359, 8.707, 10.713], [-0.017, 13.018, 10.705], [4.353, 4.355, 10.768], [0.037, 4.355, 10.754], [0.083, 8.689, 10.794], [4.378, 8.723, 10.815], [-2.174, 8.728, 12.238], [-6.553, 8.718, 12.232], [6.564, 4.366, 12.261], [2.181, 4.374, 12.307], [-2.139, 4.341, 12.329], [2.233, 8.739, 12.422], [-2.387, 10.901, 13.764], [-2.024, 6.58, 13.836], [2.103, 2.152, 13.807], [-2.063, 2.139, 13.894], [2.237, 6.51, 13.939], [2.088, 10.997, 13.997], [-4.615, 8.144, 14.78], [4.387, 4.419, 15.698], [-4.132, 5.569, 14.822], [4.552, 6.857, 15.215], [-4.487, 10.696, 15.148], [-0.042, 6.808, 15.258], [0.019, 1.905, 15.306], [0.62, 9.316, 15.35], [0.482, 12.434, 15.477], [-1.421, 10.741, 16.04], [2.152, 5.517, 16.357], [-0.318, 4.344, 16.31], [6.725, 6.32, 17.051], [2.14, 2.609, 16.729], [-1.764, 6.828, 17.206], [-3.465, 8.756, 17.064], [4.071, 4.901, 18.35], [-2.989, 4.416, 17.092], [-4.589, 6.495, 17.219], [3.338, 7.543, 17.592], [1.583, 10.913, 17.424], [-3.427, 11.342, 17.761], [0.719, 8.125, 17.752], [0.642, 0.73, 17.915], [1.205, 4.342, 18.704], [6.811, 4.545, 18.903], [-1.516, 3.536, 19.243], [-0.724, 6.333, 19.523], [-1.233, 10.089, 18.804], [-5.062, 7.868, 19.425], [3.085, 1.854, 19.013], [2.706, 6.75, 20.046], [3.7, 9.435, 19.345], [4.901, 4.555, 20.795], [5.113, 7.8, 20.783], [-3.089, 6.589, 20.621], [-3.44, 9.846, 20.3], [0.533, 11.969, 19.69], [0.519, 2.223, 20.203], [0.806, 5.7, 21.592], [0.714, 8.79, 20.242], [-1.504, 8.555, 21.551], [-1.484, 11.706, 21.34], [6.976, 6.048, 21.482], [-1.596, 4.906, 22.002], [2.429, 3.752, 21.333], [1.932, 7.984, 22.492], [2.022, 10.718, 21.395], [-6.65, 9.276, 21.472], [-4.197, 8.206, 22.475], [-4.057, 11.218, 22.432], [4.343, 6.233, 22.763], [4.387, 9.582, 22.676], [0.042, 13.078, 23.309], [0.237, 2.942, 23.026], [-0.204, 6.67, 23.933], [0.103, 10.007, 23.46], [-2.096, 8.51, 24.169], [-1.946, 11.478, 24.037], [6.729, 6.163, 24.114], [-2.267, 5.17, 24.5], [-6.211, 8.556, 24.134], [2.671, 3.301, 23.968], [2.403, 6.377, 24.532], [2.452, 9.565, 24.552], [4.868, 4.354, 24.896], [4.493, 7.875, 25.151], [-4.33, 6.922, 25.089], [-4.11, 10.058, 25.042], [0.968, 7.208, 26.72], [1.031, 11.301, 25.913], [1.222, 1.671, 25.502], [0.939, 4.501, 25.582], [7.549, 4.43, 26.055], [-1.629, 3.314, 26.252], [-1.802, 6.984, 26.423], [-1.54, 10.02, 26.36]]}}], "notes_on_the_results": {"notes": ["in 2 of its 3 cells the two crystals have mixed, so the interface isn't abrupt: the barrier there is that of the mixed layer found, and not of the contact's own crystal and face, and the interface energy includes the heat of that reaction, as far as this thin cell and short search let it go", "the search could add or remove atoms at the chemical potentials given, as if from a reservoir, and the interface energy includes what that gained; had the two crystals been their only source, with pure elements left over or the alloy's proportions shifted, the same cells would give 0.38 J/m², or less if those elements reacted in turn", "the learned potential has this contact's own cell up to 4% from r²SCAN's, so its choice of cells, and the strain energy that the interface energy rests on, are less sure", "along (001) this ordered alloy is a stack of pure planes, and the search tried only three of each face's four endings, so which parent compound's layer meets the contact, and a surplus of up to a plane, may come from that limit or from only a slight preference"]}, "run_times": ["structure search with the learned potential PET-MAD, 3 runs (195 to 214 atoms): 892 to 1,181 s each on 16 vCPUs (AMD EPYC).", "r²SCAN relaxation in our DFT code, 3 runs (195 to 214 atoms): 249 to 410 s each on 60 vCPUs (AMD EPYC).", "r²SCAN single point in our DFT code (195 atoms): 1,634 s on 60 vCPUs (AMD EPYC).", "r²SCAN single point in our DFT code, 2 runs (204 to 214 atoms): 206 to 331 s each on 60 vCPUs (AMD EPYC, Intel Xeon)."]}